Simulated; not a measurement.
{"formula": "Nb2Co2GaBi", "space_group": "I-42d", "property": "lattice thermal conductivity", "of": {"temperature_K": 300}, "method": {"name": "the phonons' Boltzmann equation with three-phonon, four-phonon and isotope scattering, and wave-like tunnelling between branches, on forces from r²SCAN", "program": "The DFT code, phono3py 4.13 and FourPhonon 1.3, with our own scripts for the force constants", "known_error": "In our test of r²SCAN near 300 K on 44 crystals that are bonded in three dimensions, it lay typically 13% above single crystals' measured values and 50% above polycrystals', and one in ten was off by a factor of 2."}, "notes": ["The conductivity is a mean over directions, for the perfect lattice as it is at 0 K, whether or not that survives to this temperature.", "The force constants were fitted to the forces in 118 randomly displaced supercells, with Born charges found by perturbation theory with r²SCAN.", "The strongest bonds set the cubic forces' share, which says little of a loosely held atom.", "The carriers' medians are weighted by the heat that each mode carries, and that of the free path needn't be the product of the other two. These medians follow whichever modes still carry the heat, so more scattering can raise them.", "Branches are counted from the lowest at each wavevector.", "The phonons' mesh has 810 wavevectors, and a listed mode's share of the heat is that of all its equivalent wavevectors together. The modes nearest Γ also stand for the longer waves that the mesh misses, so their shares, and those of the lowest frequencies, depend on the mesh.", "Tunnelling between branches is in the conductivity, and is left out of the shares of the heat and of the medians.", "The crystal is taken as perfectly ordered, and any mixing of its elements on one kind of site, as in a solid solution, would usually lower the conductivity, and greatly if their masses differ widely.", "Wavevectors q are in the reciprocal axes of the conventional cell.", "The vibrations are calculated without spin–orbit coupling, which can shift them with such heavy atoms.", "The remaining notes are on the crystal's structure and ground state.", "r²SCAN puts the magnetic metals Cr, Fe and Co too low in energy beside many of their compounds, so one that has been made can seem unstable, most of all where that element is among its competing phases.", "In an intermetallic compound, boride, carbide or silicide of a transition metal, the gap in r²SCAN can be too wide as well as too narrow."], "values": {"conductivity_W_per_m_K": 12, "conductivity_by_axis_W_per_m_K": {"a": 14, "b": 14, "c": 9.8}, "isotopically_pure_conductivity_W_per_m_K": 12, "conductivity_in_100_nm_grains_W_per_m_K": 7.2, "conductivity_by_axis_within_one_100_nm_grain_W_per_m_K": {"a": 8.1, "b": 8.1, "c": 5.3}, "frequency_below_which_heat_is_carried_in_100_nm_grains_cm-1": {"50%": 84, "90%": 180}, "percent_of_heat_by_the_lowest_three_branches_in_100_nm_grains": 57, "lattice_thermal_diffusivity_mm2_per_s": 5.4, "isochoric_heat_capacity_MJ_per_m3_K": 2.27, "heat_carriers": {"median_free_path_nm": 62, "median_speed_km_per_s": 2.7, "median_lifetime_ps": 22, "percent_of_heat_capacity_that_carries_half_the_heat": 1.5}, "frequency_below_which_heat_is_carried_cm-1": {"50%": 69, "90%": 164}, "percent_of_heat_by_frequency_cm-1": {"0 to 20": 6, "20 to 40": 16, "40 to 60": 21, "60 to 80": 22, "80 to 100": 10, "100 to 120": 7, "120 to 140": 4, "140 to 160": 4, "160 to 180": 4, "180 to 200": 3, "over 200": 3}, "percent_of_heat_by_branch": {"1": 22, "2": 25, "3": 25, "4": 2, "5": 2, "6": 3, "7 to 36": 20}, "modes_that_carry_the_most_heat": [{"branch": 3, "at": "q = (1/9, 0, 1/5)", "equivalent_wavevectors": 8, "frequency_cm-1": 45, "speed_km_per_s": 5.1, "lifetime_ps": 53, "percent_of_heat": 3.6}, {"branch": 3, "at": "q = (1/9, 0, 0)", "equivalent_wavevectors": 4, "frequency_cm-1": 35, "speed_km_per_s": 5.5, "lifetime_ps": 64, "percent_of_heat": 3.0}, {"branch": 3, "at": "q = (1/9, 1/9, 1/5)", "equivalent_wavevectors": 8, "frequency_cm-1": 55, "speed_km_per_s": 4.9, "lifetime_ps": 42, "percent_of_heat": 2.4}, {"branch": 2, "at": "q = (1/9, 0, 0)", "equivalent_wavevectors": 4, "frequency_cm-1": 18, "speed_km_per_s": 2.8, "lifetime_ps": 180, "percent_of_heat": 2.2}, {"branch": 3, "at": "q = (2/9, 1/9, 1/5)", "equivalent_wavevectors": 16, "frequency_cm-1": 78, "speed_km_per_s": 4.6, "lifetime_ps": 24, "percent_of_heat": 2.0}, {"branch": 1, "at": "q = (1/9, 0, 1/5)", "equivalent_wavevectors": 8, "frequency_cm-1": 24, "speed_km_per_s": 2.8, "lifetime_ps": 100, "percent_of_heat": 2.0}, {"branch": 1, "at": "q = (1/9, 0, 0)", "equivalent_wavevectors": 4, "frequency_cm-1": 17, "speed_km_per_s": 2.7, "lifetime_ps": 160, "percent_of_heat": 1.9}, {"branch": 3, "at": "q = (1/9, 1/9, 0)", "equivalent_wavevectors": 4, "frequency_cm-1": 47, "speed_km_per_s": 5.2, "lifetime_ps": 46, "percent_of_heat": 1.6}], "heat_capacity_weighted_anharmonic_linewidth_percent_of_frequency": 0.55, "cubic_forces_at_classical_thermal_displacements_percent_of_harmonic": 12, "four_phonon_percent_of_heat_carrying_phonons_scattering": 3, "tunnelling_percent_of_conductivity": 2}, "structure": {"cell": {"a": 5.888, "c": 11.726}, "sites": [["Nb", "8c", 0, 0, 0.2403], ["Co", "8d", 0.2376, 0.25, 0.125], ["Ga", "4a", 0, 0, 0], ["Bi", "4b", 0, 0, 0.5]], "relaxed_in": "r²SCAN", "starting_structure": "a calculated one from the Open Quantum Materials Database"}, "ground_state": {"method": "r²SCAN", "program": "dft", "energy_above_hull_meV_per_atom": 74, "magnetic_order": "none"}, "notes_on_the_results": {"notes": ["The conductivity would be 3% higher without four-phonon scattering, and unchanged in the relaxation-time approximation.", "Our own correction for the longest sound waves, which phono3py's mesh samples poorly, gives 10% of the conductivity.", "The grains' walls are taken to scatter every phonon. The conductivity in grains includes 0.22 W/(m K) of tunnelling, which was calculated again with the walls' scattering added to the modes' widths. The values by axis within one grain include tunnelling.", "By the fitted force constants, the lowest optical mode at Γ is 86 cm⁻¹, moving the atoms mostly perpendicular to c, with 68% of its kinetic energy on Bi and 23% on Nb; and the lowest mode of the waves that double the cell, at the zone-boundary point q = (0, 0, 1), is 66 cm⁻¹, moving the atoms mostly perpendicular to c, with 62% of its kinetic energy on Bi, 22% on Nb and 13% on Co. A mode can be low because its atoms are heavy, so these shares needn't show which atom is held most loosely.", "A separate calculation of its harmonic spectrum, by frozen waves, found no imaginary mode at its own wavevectors."]}, "run_times": {"this_property": ["Drawing of randomly displaced supercells: 1 s on 4 vCPUs (Intel Xeon).", "r²SCAN single point, 98 runs: from 12 s (48 atoms, 2×2×2 k-mesh) to 89 s (60 atoms, 9 k-points) on 16 vCPUs, summing to 41 min.", "r²SCAN single point, 24 runs (36 atoms): from 25 s (9 k-points) to 65 s (12 k-points) on 4 vCPUs, summing to 18 min.", "r²SCAN DFPT permittivity and Born charges with their ground state (12 atoms, 147 k-points, further k-points of its own for the field's response): 30 s on 16 vCPUs (AMD EPYC).", "phono3py and FourPhonon, phonon Boltzmann transport with three-phonon scattering and randomly sampled four-phonon processes, after a fit of force constants to given forces (12 atoms, 810 three-phonon q-points): 3.8 min on 16 vCPUs (AMD EPYC).", "Together these used 13 vCPU-hours."]}}